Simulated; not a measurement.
{"film": "amorphous In–Ga–Zn oxide (In:Ga:Zn = 1:1:4)", "defect": "an oxygen vacancy", "method": "Plane-wave PAW DFT in VASP 6.6.1, with the potentials In_d, Ga_d_GW, Zn, O and H, at 450 eV, in a periodic amorphous cell of about 72 metal atoms, made self-consistent at the one k-point (¼, ¼, ¼). Each run begins with a rough one in PBEsol, which in a charged cell gives a BRMIX warning, as it starts from neutral atoms. Every run is a single point at a structure that r²SCAN relaxed in our DFT code, in a cell that a learned potential had quenched. A defect's structure is a minimum from a search about one site. It needn't be the lowest there, nor its charge the stable one. The cell has one defect for about 100 O, and a uniform background cancels any charge. Its O are matched to the perfect film's by the least movement, which also names any vacant site, and a distance from the defect is from the nearest of that site and its H. r²SCAN and LAK are meta-GGAs, and HSE06 is a screened hybrid. A shift is a core electron's binding energy, as XPS sees it, less its element's mean in the perfect cell. An initial-state shift has no hole, and is that of the depth of r²SCAN's 1s level, for the metals too. A shift with the hole comes from the cost in total energy of taking an electron from one atom's O 1s, In 3d, Ga 2p or Zn 2p shell and out of the cell, while the valence electrons relax, without spin, and the atoms and the other core electrons are held. That cost less the 1s level's depth is set against its mean over eight O, or two atoms of that metal, drawn at random from the perfect cell, and the difference is added to the initial-state shift. A defect's cell is aligned with the perfect one on the levels of the half of the atoms that lie furthest from the defect. The atoms described are any hydroxyl's O, the nearest metal to any H on metal and, where electrons are trapped, the nearby metal or pair of metals whose spheres gain most s electrons in r²SCAN. Beside an H, those must also match the metals that hold the electrons in our DFT code. If that leaves no O or no metal, the most changed one is added, which is that within 4 Å whose 1s level the defect moves most, up or down. In, Ga and Zn count as bonded to O within 2.65, 2.35 and 2.5 Å, and to H within 2.45, 2.2 and 2.25, and H to O within 1.3.", "film's_making": "The film is modelled by 6 cubic, periodic and stoichiometric cells of 156 atoms, with no surface and no hydrogen of their own. A learned potential cooled each from a melt, at 10 K/ps from 1,900 to 700 K, at no pressure. 2 more of this film's cells were dropped for beginning to crystallise. r²SCAN relaxed the cells to zero pressure, though a cube keeps a shear stress of about 1 GPa, and aged them: it put a vacancy (neutral, and +2) or a proton at each O, or a hydride beside each metal atom, relaxed, undid that and relaxed again, and kept any form that was over 0.04 eV lower with no O–O or metal–metal bond. A wider search can still find lower ones. A sputtered or ALD film isn't made so, and its structure may differ.", "known_errors": "An initial-state shift can have the wrong sign beside a defect: in our first 450 or so defects, r²SCAN's hole added 0.4 to 1.0 eV at a hydroxyl, and took 0.3 to 1.0 eV from a metal with trapped electrons, 0.2 ± 0.1 from a hydride's metal and 0.1 ± 0.2 from an O beside a vacancy. Beside a charged defect that was alone, with no free carriers, the shifts would be roughly 0.2 eV higher for each positive charge and lower for each negative one, which can be 100% of them, and that isn't added. The few drawn atoms leave the zero of the shifts with a hole unsure by about 0.04 eV, or 8% of a shift of 0.5 eV. In five defects' cells, a cutoff of 600 eV or four k-points moved r²SCAN's shifts by at most 0.01 eV, or 2% of their mean size. Between gases, such shifts were within about 5% of those of PySCF with all electrons, though each metal had only two or three gases. No larger cell was tried, and no second code has repeated a film.", "lab_check": "Against hydroxyls' measured O 1s shifts in eight crystalline hydroxides and oxyhydroxides, r²SCAN's were 14% (0.16 eV) off on average, mostly too small, which passes our bar of 25%. LAK's and HSE06's were 12% off. In amorphous InGaZnO₄, ZnGa₂O₄ and ZnAl₂O₄, seven separations of O 1s from a metal's line, less the same in that metal's own oxide, were 92% (0.23 eV) off in r²SCAN, which misses that bar, though the sources themselves scatter by 0.1 to 0.3 eV. The shifts of metal–metal bonds in GaSe and InSe had the right sign and were 33% too small, but are too few for a test. No shift at a vacancy or a hydride was checked.", "series": "XPS shifts: oxygen vacancies in amorphous In–Ga–Zn oxide (In:Ga:Zn = 1:1:4)", "cell": {"name": "cell 6, site 94", "atoms_with_no_defect": "In12 Ga12 Zn48 O84", "side_Å": 12.51, "film's_density_g/cm³": 5.7}, "charge": "0", "metals_about_the_vacant_site_in_the_perfect_film": "Ga2Zn2", "atoms_within_4_Å_of_the_defect_or_described_below,_by_their_numbers_in_this_cell,_xyz_in_Å": "the vacant site: 0.00 0.00 0.00; Ga 19: -0.17 0.81 -1.26; Ga 17: 1.48 -0.53 0.32; Zn 57: -1.20 -2.07 0.60; O 148: 1.73 1.36 1.16; O 141: 0.72 -2.39 0.24; O 145: -2.04 1.04 -1.40; O 137: -1.89 -0.71 1.82; Zn 58: 0.14 1.77 2.15; O 96: 0.32 -0.10 -2.86; O 95: -1.80 -1.94 -1.28; O 153: -1.38 2.39 1.13; O 102: 2.92 -0.48 -0.95; O 118: 0.70 2.47 -1.94; O 119: 2.25 -1.19 2.05; Zn 37: 1.73 2.80 -0.29; Zn 65: -0.70 -1.77 -2.90; Zn 50: -3.21 -0.57 -1.19; Zn 25: 2.28 -0.27 -2.90; O 103: 0.38 0.65 3.76; Zn 36: -1.38 -0.16 3.64", "about_this_form": ["In r²SCAN this form's highest filled level lies 0.3 to 0.7 eV under the conduction edge. ", "The film doesn't go back once this defect is undone, so its changes include a lasting rearrangement."], "atoms": [{"line": "O 1s of atom 148", "is": "the most changed O within 4 Å", "neighbours_(and_how_many_O_each_metal_has)": "Zn at 1.92 Å (4 O), Zn at 2.04 Å (4 O), Ga at 2.08 Å (4 O), In at 2.12 Å (5 O)", "from_the_defect_Å": 2.49, "in_the_perfect_film": "Zn at 2.00 Å (4 O), Zn at 2.00 Å (5 O), In at 2.08 Å (5 O), Ga at 2.15 Å (5 O)", "moved_from_there_Å": 0.05, "initial-state_shift_in_r²SCAN_eV": 0.28, "of_which_the_change_from_the_perfect_film_eV": 0.35, "shift_with_the_hole_eV": {"r²SCAN": -0.01, "LAK": -0.06, "HSE06": -0.04}}, {"line": "Ga 2p of atom 19", "is": "a metal with a share of the trapped electrons", "neighbours": "O at 1.89, 1.90 and 2.00 Å; nearest metal Ga at 2.65 Å", "from_the_defect_Å": 1.51, "in_the_perfect_film": "O at 1.84, 1.84, 1.84 and 1.88 Å; nearest metal Zn at 3.05 Å", "moved_from_there_Å": 0.36, "s_electrons_gained_in_r²SCAN": 0.11, "initial-state_shift_in_r²SCAN_eV": 0.11, "of_which_the_change_from_the_perfect_film_eV": -0.08, "shift_with_the_hole_eV": {"r²SCAN": -0.49, "LAK": -0.5, "HSE06": -0.54}}, {"line": "Ga 2p of atom 17", "is": "a metal with a share of the trapped electrons", "neighbours": "O at 1.93, 2.01, 2.01 and 2.08 Å; nearest metal Ga at 2.65 Å", "from_the_defect_Å": 1.6, "in_the_perfect_film": "O at 1.87, 1.88, 1.91, 1.98 and 2.15 Å; nearest metal Zn at 2.86 Å", "moved_from_there_Å": 0.27, "s_electrons_gained_in_r²SCAN": 0.06, "initial-state_shift_in_r²SCAN_eV": 0.38, "of_which_the_change_from_the_perfect_film_eV": 0.12, "shift_with_the_hole_eV": {"r²SCAN": -0.16, "LAK": -0.14, "HSE06": -0.19}}], "other_atoms_within_4_Å": {"columns": "the atom (and its neighbours), its distance from the defect in Å, its initial-state shift in r²SCAN, and the change in that from the perfect film, in eV", "rows": ["Zn 57 (4 O, was 5 O) 2.47 0.06 0.15", "O 141 (InGaZn2) 2.51 0.06 0.13", "O 145 (Ga2Zn) 2.69 0.16 -0.26", "O 137 (GaZn2, was GaZn3) 2.72 -0.07 -0.04", "Zn 58 (4 O, was 5 O) 2.79 0.21 0.10", "O 96 (GaZn3) 2.87 -0.03 -0.25", "O 95 (Zn4) 2.94 -0.02 -0.02", "O 153 (GaZn2) 2.98 0.05 -0.06", "O 102 (GaZn3) 3.11 0.24 -0.24", "O 118 (InGaZn2) 3.22 0.22 -0.27", "O 119 (Ga2Zn2, was Ga2Zn) 3.27 0.27 -0.10", "Zn 37 (4 O) 3.30 0.44 0.01", "Zn 65 (4 O) 3.47 -0.19 -0.09", "Zn 50 (4 O) 3.47 0.04 -0.09", "Zn 25 (4 O) 3.70 0.09 -0.10", "O 103 (InGaZn2) 3.83 0.26 -0.17", "Zn 36 (4 O) 3.89 -0.11 -0.16"]}, "initial-state_shifts_in_r²SCAN_of_the_cell's_83_O": {"mean_change_from_the_perfect_film_of_the_11_within_4_Å_eV": -0.09, "greatest_eV": {"here": 0.59, "at_the_same_sites_in_the_perfect_film": 0.64}, "number_over_+0.8_eV": {"here": 0, "at_the_same_sites_in_the_perfect_film": 0}}, "mean_seconds_for_one_hole_on_16_vCPUs,_with_the_last_two_starting_from_r²SCAN's_orbitals": {"the start in PBEsol": 235, "r²SCAN": 374, "LAK": 359, "HSE06": 2606}, "run_times": ["r²SCAN ground state, with core levels and field gradients, in VASP, 2 runs (155 to 156 atoms): 728 to 1,241 s each on 16 vCPUs (AMD EPYC, Intel Xeon).", "single points with a core hole in r²SCAN, then LAK, then HSE06, in VASP, 3 runs (155 atoms): 3,014 to 4,319 s each on 16 vCPUs (AMD EPYC, Intel Xeon).", "LAK ground state, with core levels and field gradients, in VASP (155 atoms): 841 s on 16 vCPUs (Intel Xeon).", "HSE06 ground state, with core levels and field gradients, in VASP (155 atoms): 2,954 s on 16 vCPUs (AMD EPYC)."]}